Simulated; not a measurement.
{"formula": "Na2MgFeF7", "space_group": "Imma", "property": "refractive index and optical absorption", "method": {"name": "r²SCAN+U by independent particles, moved to HSE06's gap, without excitons, local fields, phonons or spin–orbit coupling", "program": "dft", "known_error": "We have no test on magnets, and in our tests on 54 other crystals with direct gaps over 1.2 eV, it missed the refractive index measured below the gap by 3% on average."}, "notes": ["In a magnet one shift for all transitions is crude, and those within an ion's own shell, which colour many such crystals, are missing.", "The onsets share the error of HSE06's gap. In our tests on 44 magnetic insulators of 3d metals, HSE06 missed the measured gap, mostly an edge of absorption, by 0.7 eV on average, and was usually too wide.", "Coordinates of k are in the reciprocal axes of the conventional cell.", "The remaining notes are on the crystal's structure and ground state.", "In our tests on five chlorides and bromides, the gap in r²SCAN with a U was up to 1.5 eV too narrow. We have tested no fluoride, whose gap may be several eV too narrow.", "r²SCAN+U can choose the wrong magnetic order, or give one to a crystal that really has none."], "values": {"refractive_index_at_long_wavelengths": 1.42, "electronic_permittivity": 2.0, "refractive_index_at_589_nm": 1.43, "refractive_index_at_589_nm_by_polarisation": {"along a": 1.43, "along b": 1.43, "along c": 1.42}, "birefringence_at_long_wavelengths": 0.011, "birefringence_at_589_nm": 0.011, "abbe_number": 56, "onset_of_direct_absorption_at_1_per_μm_eV": 5.41, "onset_above_band_gap_eV": 0.04, "onset_of_direct_absorption_at_10_per_μm_eV": 6.39, "direct_absorption_at_589_nm_per_μm": 0, "efficiency_of_an_ideal_solar_cell_0.5_μm_thick_by_direct_absorption_percent": 0.0}, "structure": {"cell": {"a": 7.18, "b": 10.248, "c": 7.431}, "sites": [["Na", "4a", 0, 0, 0], ["Na", "4c", 0.25, 0.25, 0.25], ["Mg", "4d", 0.25, 0.25, 0.75], ["Fe", "4b", 0, 0, 0.5], ["F", "4e", 0, 0.25, 0.8414], ["F", "8h", 0, 0.0927, 0.2687], ["F", "16j", 0.2, 0.1165, 0.5654]], "relaxed_in": "r²SCAN+U (U = 2.5 eV on Fe)", "starting_structure": "a calculated one from the Materials Project"}, "ground_state": {"method": "r²SCAN+U", "program": "dft", "energy_above_hull_meV_per_atom": 2, "magnetic_order": "antiferromagnetic"}, "notes_on_the_results": {"notes": ["Every transition is moved up by 1.36 eV, which makes the least direct gap 5.39 eV, as in HSE06. That is also its band gap, to within 0.02 eV.", "The transition across r²SCAN+U's least direct gap, at the zone-boundary point k = (0.5, 0.5, 0), is forbidden or nearly so: its Kane energy 2|p|²/m is under 0.01 eV. No transition at that point up to 3.0 eV higher has a mean Kane energy of 1 eV.", "Some polarisation reaches 1 per μm at 5.40 eV, and each has done so by 5.48 eV. But they don't all reach it at once until 6.05 eV. By axis, it is first reached at 5.40 eV along a, 5.48 eV along b and 5.40 eV along c.", "Up to 12 eV, the mean ε₂, smoothed by 0.1 eV, has 5 peaks, of which the lowest in energy and the most prominent are 1.1 at 6.6 eV, 1.0 at 7.2 eV, 1.0 at 7.6 eV and 1.2 at 9.6 eV."]}, "run_times": {"this_property": ["HSE06 single point with band energies (22 atoms, 3×3×3 k-mesh, bands at 5 k-points, spin-polarised): 31 s on 16 vCPUs (Intel Xeon).", "r²SCAN+U single point with independent-particle optics (22 atoms, 144 k-points, 72-point k-mesh for the optics, 165 bands, k·p interpolation between the k-points, spin-polarised): 61 s on 16 vCPUs (Intel Xeon).", "r²SCAN+U single point with independent-particle optics (22 atoms, 144 k-points, 1 k-point for the optics, 47 empty bands, spin-polarised): 61 s on 16 vCPUs (Intel Xeon).", "Together these used 41 vCPU-minutes."]}}